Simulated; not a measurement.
{"material": "perovskite GdScO₃, as a (111) film at 0% biaxial strain", "wanted": "its permittivity, soft modes and gap, as a capacitor's dielectric", "series": ["perovskite AScO₃, as a (111) film at 0% biaxial strain: A changes", "perovskite GdScO₃, as a (hkl) film at 0% biaxial strain: the film's plane changes", "perovskite GdScO₃, as a (111) film under biaxial strain: the strain changes"], "method": "Plane-wave PAW DFT in VASP 6.6.1 (a patched build, r10), at 0 K and without spin, in a neutral periodic cell, Gd₄Sc₄O₁₂. It has a cutoff of 600 eV, mostly the GW potentials, a correction for Pulay stress, and 16 k-points, moved a quarter of a step off Γ. The 4f shell of Gd is held in the core. The learned potential PET-MAD searched for distortions from 33 shaken starts, and PBEsol relaxed its lowest 2 minima and went on from the lowest. Each functional relaxed the atoms and the lattice itself, and went on downhill wherever a vibration at Γ was unstable, alone or with a strain, whose stiffness was taken from the learned potential. So only distortions with this cell's period were tried. The film is a bulk cell with no surfaces, which can stretch and shear out of its plane. Its strain is counted from the stress-free cell's lattice in the same functional, made cubic at its own volume, and is positive in tension. Force constants are by central differences: along all 57 directions in PBEsol, and along the soft and polar ones (10 in r²SCAN+rVV10 and 10 in the LDA) in the others, with PBEsol's between the rest. Optical permittivities and Born charges are by perturbation theory, which VASP doesn't have for meta-GGAs. So each permittivity that is labelled r²SCAN+rVV10 has that functional's structure and forces, but PBEsol's optical part and Born charges on that structure. For fields of 1 MV/cm, the atoms are relaxed at fixed strain under the field's forces on their zero-field Born charges, with the symmetry that the field leaves. Gaps are on a finer mesh through Γ. A hybrid's is for the r²SCAN+rVV10 structure, as PBEsol's gap there plus the hybrid's change from it on a coarse mesh. The dielectric-dependent hybrid is PBE0 with its share of exact exchange set to 1 over PBEsol's mean optical permittivity there.", "definitions": "Permittivities are relative and at fixed strain, for one domain with classical ions at 0 K, and have no part from moving walls, hopping defects or carriers. a, b and c are the conventional axes of the ideal perovskite structure, as this cell deforms them. Where it shears them, values along a, b and c are along the three perpendicular directions that lie nearest to them. A mean is a third of the trace. A numerical range is for every force constant being 0.1 eV/Å² stiffer or softer, and a permittivity is given as over a value where a direction that carries a dipole is too flat to resolve. The permittivity between two fields is the change in electric displacement over the change in field, each applied to the relaxed cell. An axis's soft mode is the lowest transverse vibration that gives at least a tenth of the ions' permittivity along it, or else the one that gives most. Where several give about a tenth, a slight change in the forces can change which that is. Even with no strain, a film's plane can split equal vibrations, and so their share. Vibrations within 5 per cm of each other count as one. A negative frequency is an imaginary one. A polar distortion is one that allows a polarisation which the ions on their ideal sites wouldn't, and may be only a dopant's off-centring. Shifts are from the nearest ideal sites, less the anions' mean shift. Their polarisation has no part from the electrons, and includes that of the atoms that move around a dopant or vacancy, which isn't ferroelectricity. Space groups hold within 0.012 Å, and coordinations are Hoppe's effective ones. A cell's framework is the bonds of the cations on Sc's sites, up to 1.3 times each one's mean length. The cell counts as its phase while it keeps most of the ideal framework's bonds, gains few others, and keeps roughly its shape, so it may be tilted, distorted, or rebuilt around a dopant.", "known_errors": ["Against measurements, where the first method is judged by marks that were set beforehand. In these checks alone, a cell with any polar distortion counts as having a 1/ε of 0, since none of the measured crystals is ferroelectric.", "1/ε of zirconates, hafnates, scandates and like perovskites at room temperature, in r²SCAN+rVV10, PBEsol and the LDA: 22 values are off by a mean 10%, 13% and 11%, or with signs −2.5%, −8% and −2.3% (mark 20%). That passes.", "1/ε between undoped oxides or their axes, in r²SCAN+rVV10, PBEsol and the LDA: 20 changes are off by 23%, 24% and 26% of their mean size (mark 50%); the sign is right in 20, 20 and 20 of 20 (mark 80%). That passes. Scored again afterwards, with each polar cell's own permittivity: 20 changes are off by 24%, 26% and 26% of their mean size; the sign is right in 20, 19 and 20 of 20.", "Anatase's soft mode under strain, with no measurement on strained rutile, in r²SCAN+rVV10, PBEsol and the LDA: 3 changes are off by 113%, 121% and 62% of their mean size (mark 50%); the sign is right in 3, 3 and 3 of 3 (mark 100%). That misses.", "The permittivity in a field has no check against measurements for such oxides.", "Undoped oxides' soft modes at room temperature, in r²SCAN+rVV10, PBEsol and the LDA: 11 values are off by a mean 17%, 27% and 15%, or with signs −14%, −27% and −9% (mark 15%). That misses.", "Lattice constants from rutile to RuO₂, IrO₂ and SnO₂, in r²SCAN+rVV10, PBEsol and the LDA: 6 changes are off by 10%, 17% and 16% of their mean size (mark 20%); the sign is right in 6, 6 and 6 of 6 (mark 100%). That passes.", "Undoped oxides' lattice constants at room temperature, in r²SCAN+rVV10, PBEsol and the LDA: 12 values are off by a mean 0.2%, 0.3% and 1.2%, or with signs −0.2%, −0.3% and −1.2% (mark 0.5%). That passes.", "Undoped oxides' optical permittivity, which for the first method is PBEsol's on its structure, in r²SCAN+rVV10, PBEsol and the LDA: 7 values are off by a mean 15%, 16% and 15%, or with signs 15%, 16% and 15% (mark 10%). That misses.", "Undoped oxides' gaps, mostly optical ones, in HSE06, the dielectric-dependent hybrid, r²SCAN+rVV10, PBEsol and the LDA: 18 values are off by a mean 8%, 6%, 29%, 42% and 40%, or with signs −2.6%, 3.0%, −29%, −42% and −40% (mark 10%); 11 changes are off by 38%, 20%, 38%, 48% and 43% of their mean size (mark 50%); the sign is right in 10, 11, 10, 9 and 10 of 11 (mark 80%). That passes.", "A ferroelectric cell's permittivity is that of one frozen domain. So a dopant or strain that makes it more polar can lower it here, and yet raise it at room temperature, by bringing the Curie point nearer. No such permittivity has a check against measurements.", "A finer k-mesh moved a soft mode's force constant by up to 0.1 eV/Å² in rutile, anatase and SrTiO₃, which is about 3% of a permittivity of 100, and 30% of one of 1,000. Equivalent axes can differ by as much. Four cases were repeated whole on finer meshes, which moved their gaps by under 1%.", "In the first 63 repeats in Quantum ESPRESSO, with other potentials, PBEsol's 1/ε differed by a median 3%. Soft crystals differed more: KTaO₃'s permittivity was about 330 here and 2,500 there, and BaO's 109 and 75.", "The learned potential slightly favours polar forms. Of the first 135 cells that were searched again from another seed, two ended lower, by 1 and 4 meV per formula unit. "], "static_permittivity_normal_to_the_film": {"r²SCAN+rVV10": 25.9, "PBEsol": 27.4, "LDA": 25.0}, "static_permittivity_along_a_b_c": {"r²SCAN+rVV10": [26.0, 26.0, 31.5], "PBEsol": [27.4, 27.4, 33.6], "LDA": [25.4, 25.4, 29.6]}, "mean_static_permittivity": {"r²SCAN+rVV10": 27.8, "PBEsol": 29.4, "LDA": 26.8}, "principal_static_permittivities": {"r²SCAN+rVV10": [22.8, 29.1, 31.5], "PBEsol": [23.9, 30.8, 33.6], "LDA": [22.4, 28.4, 29.6]}, "optical_permittivity_along_a_b_c": {"PBEsol on the r²SCAN+rVV10 structure": [4.94, 4.94, 4.66], "PBEsol": [4.95, 4.95, 4.66], "LDA": [4.96, 4.96, 4.67]}, "normal to the film": {"static_permittivity's_numerical_range": {"r²SCAN+rVV10": [25.2, 26.8], "PBEsol": [26.6, 28.4], "LDA": [24.4, 25.6]}, "permittivity_between_fields_of_±1_MV_per_cm": {"r²SCAN+rVV10": 25.9, "PBEsol": 27.3, "LDA": 24.9}, "polarisation_gained_in_each_field_uC_per_cm2": {"r²SCAN+rVV10": [2.21, 2.21], "PBEsol": [2.33, 2.33], "LDA": [2.12, 2.12]}, "energy_stored_in_each_field_J_per_cm3": {"r²SCAN+rVV10": [1.11, 1.11], "PBEsol": [1.16, 1.16], "LDA": [1.06, 1.06]}}, "soft_mode_along_a_b_c_per_cm": {"r²SCAN+rVV10": [159, 159, 109], "PBEsol": [154, 154, 105], "LDA": [161, 161, 117]}, "its_share_of_the_ions'_permittivity": {"r²SCAN+rVV10": [0.27, 0.27, 0.69], "PBEsol": [0.28, 0.28, 0.69], "LDA": [0.28, 0.28, 0.67]}, "the_cell's_lowest_and_highest_optical_vibration_per_cm": {"PBEsol": [77, 652]}, "gap_eV": {"r²SCAN+rVV10": 4.87, "PBEsol": 4.31, "LDA": 4.3, "HSE06": 6.13, "dielectric-dependent hybrid": 6.43}, "dielectric-dependent_hybrid's_share_of_exact_exchange": 0.206, "space_group": {"r²SCAN+rVV10": "P2_1/c", "PBEsol": "P2_1/c", "LDA": "Pnma"}, "a_b_c_A": {"r²SCAN+rVV10": [3.986, 3.986, 3.916], "PBEsol": [3.975, 3.975, 3.907], "LDA": [3.942, 3.942, 3.867]}, "angles_deg": {"r²SCAN+rVV10": [89.9, 89.9, 88.9], "PBEsol": [89.9, 89.9, 89.0], "LDA": [90.0, 90.0, 88.9]}, "volume_per_formula_unit_A3": {"r²SCAN+rVV10": 62.2, "PBEsol": 61.72, "LDA": 60.09}, "mean_polar_shift_of_Sc_along_a_b_c_A": {"r²SCAN+rVV10": [0.0, 0.0, 0.0], "PBEsol": [0.0, 0.0, 0.0], "LDA": [0.0, 0.0, 0.0]}, "mean_angle_at_the_anions_that_join_octahedra_deg": {"r²SCAN+rVV10": 141.3, "PBEsol": 141.2, "LDA": 141.3}, "as_a_film": {"normal_along_a_b_c": [0.57, 0.57, 0.59], "mean_stress_in_the_plane_GPa": {"r²SCAN+rVV10": 2.9, "PBEsol": 2.8, "LDA": 3.0}, "energy_over_the_stress-free_cell_meV_per_formula_unit": {"r²SCAN+rVV10": 29.7, "PBEsol": 29.9, "LDA": 29.3}}, "what_explains_them_in_r²SCAN+rVV10": {"by_element": {"Gd": {"mean_bond_A": 2.367, "shortest_bond_A": 2.264, "coordination": 6.0, "largest_shift_A": 0.34, "mean_PBEsol_born_charge_along_a_b_c_e": [4.05, 4.05, 3.53]}, "Sc": {"mean_bond_A": 2.1, "shortest_bond_A": 2.094, "coordination": 6.0, "largest_shift_A": 0.0, "mean_PBEsol_born_charge_along_a_b_c_e": [4.08, 4.08, 3.94]}, "O": {"largest_shift_A": 0.75, "mean_PBEsol_born_charge_along_a_b_c_e": [-2.71, -2.71, -2.49]}}, "framework's_bonds": {"ideal": 24, "lost": 0, "new": 0}, "valence_edge": {"over_the_mean_potential_at_the_oxygen_cores_eV": 121.6, "elements'_shares": {"O": 0.95}}, "conduction_edge": {"over_the_mean_potential_at_the_oxygen_cores_eV": 126.47, "elements'_shares": {"Sc": 0.78, "Gd": 0.13, "O": 0.08}}}, "changes": {"from": "perovskite GdScO₃, stress-free", "1000 over the mean static permittivity": {"r²SCAN+rVV10": -4.9, "PBEsol": -5.1, "LDA": -4.4, "methods_agree_on_the_sign": "yes"}, "the gap, in eV": {"r²SCAN+rVV10": -0.18, "PBEsol": -0.18, "LDA": -0.16, "HSE06": -0.2, "dielectric-dependent hybrid": -0.2, "methods_agree_on_the_sign": "yes"}}, "r²SCAN+rVV10_structure": {"cell_A": [[4.022, 4.022, -0.068], [3.949, -3.949, 0.0], [-0.073, -0.073, -7.831]], "fractional_positions": {"Gd": "0.0575 0.0141 0.5001; 0.9425 0.9859 0.9999; 0.5575 0.4859 0.5001; 0.4425 0.5141 0.9999", "Sc": "0.0000 0.5000 0.7500; 0.0000 0.5000 0.2500; 0.5000 0.0000 0.7500; 0.5000 0.0000 0.2500", "O": "0.9484 0.6243 0.5000; 0.0516 0.3757 0.0000; 0.3060 0.3061 0.6868; 0.4484 0.8757 0.5000; 0.3061 0.3060 0.3132; 0.5516 0.1243 0.0000; 0.1940 0.8061 0.8132; 0.1939 0.8060 0.1868; 0.8060 0.1939 0.6868; 0.6940 0.6939 0.8132; 0.8061 0.1940 0.3132; 0.6939 0.6940 0.1868"}}, "notes_on_the_results": {"doubts": ["The functionals end in different space groups, which adds to their differences."]}, "run_times": ["a search with the learned potential PET-MAD, 2 runs (20 atoms): 82 to 101 s each on 16 vCPUs (AMD EPYC, Intel Xeon).", "PBEsol relaxation in VASP, 5 runs (20 atoms): 90 to 203 s each on 16 vCPUs (AMD EPYC, Intel Xeon).", "PBEsol forces on displaced atoms in VASP, 5 runs (20 atoms): 588 to 713 s each on 16 vCPUs (AMD EPYC).", "r²SCAN+rVV10 relaxation in VASP, 2 runs (20 atoms): 543 to 675 s each on 16 vCPUs (AMD EPYC).", "PBEsol permittivity and Born charges by perturbation theory in VASP, 3 runs (20 atoms): 583 to 1,264 s each on 16 vCPUs (AMD EPYC, Intel Xeon).", "r²SCAN+rVV10 forces on displaced atoms in VASP, 5 runs (20 atoms): 485 to 949 s each on 16 vCPUs (AMD EPYC, Intel Xeon).", "r²SCAN+rVV10 relaxation under constant forces in VASP (20 atoms): 839 s on 16 vCPUs (AMD EPYC).", "r²SCAN+rVV10 levels on a fine mesh in VASP (20 atoms): 382 s on 16 vCPUs (AMD EPYC).", "PBEsol relaxation under constant forces in VASP (20 atoms): 124 s on 16 vCPUs (AMD EPYC).", "PBEsol levels on a fine mesh in VASP, 3 runs (20 atoms): 118 to 149 s each on 16 vCPUs (AMD EPYC, Intel Xeon).", "LDA relaxation in VASP, 2 runs (20 atoms): 166 to 174 s each on 16 vCPUs (AMD EPYC).", "LDA forces on displaced atoms in VASP, 3 runs (20 atoms): 86 to 443 s each on 16 vCPUs (AMD EPYC, Intel Xeon).", "LDA permittivity and Born charges by perturbation theory in VASP (20 atoms): 704 s on 16 vCPUs (AMD EPYC).", "LDA relaxation under constant forces in VASP (20 atoms): 170 s on 16 vCPUs (AMD EPYC).", "LDA levels on a fine mesh in VASP (20 atoms): 134 s on 16 vCPUs (AMD EPYC).", "HSE06 single point in VASP, 2 runs (20 atoms): 399 to 501 s each on 32 vCPUs (AMD EPYC).", "dielectric-dependent hybrid single point in VASP (20 atoms): 317 s on 32 vCPUs (Intel Xeon)."]}